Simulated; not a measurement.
{"formula": "CuSeO4·H2O", "space_group": "P-1", "property": "lattice thermal conductivity", "of": {"temperature_K": 600}, "method": {"name": "the phonons' Boltzmann equation with three-phonon, four-phonon and isotope scattering but none by spins, and wave-like tunnelling between branches, on forces from r²SCAN", "program": "The DFT code, phono3py 4.13 and FourPhonon 1.3, with our own scripts for the force constants", "known_error": "In our tests near 300 K, some in PBEsol, crystals that were too anharmonic for this method or had imaginary modes came out at 0.3 to 4 times the measured value."}, "notes": ["The forces are those of the antiferromagnetic state that was calculated, at 0 K. Heat that the spins carry is left out, and so is their scattering of phonons. That scattering would lower the lattice's part, above all where the spins are disordered. In our test at 300 K, MnF₂, MnO and MnTe, and NiO and Fe₂O₃ with a U, came out at 0.7 to 1.4 times their measured conductivities, but Cr₂O₃ at 3.4 times.", "An element's sites are numbered in the order in which the structure lists them.", "Wavevectors q are in the reciprocal axes of the conventional cell.", "The remaining notes are on the crystal's structure and ground state.", "r²SCAN can choose the wrong magnetic order, or give one to a crystal that really has none."], "caution": "Some of these results are doubtful; see the notes after them.", "values": {"conductivity_W_per_m_K": null}, "structure": {"cell": {"a": 5.1, "b": 5.562, "c": 7.463, "alpha": 103.17, "beta": 106.22, "gamma": 98.03}, "sites": [["Cu", "1a", 0, 0, 0], ["Cu", "1h", 0.5, 0.5, 0.5], ["H", "2i", -0.0277, 0.3287, 0.3346], ["H", "2i", 0.0906, 0.522, 0.2331], ["Se", "2i", 0.4312, 0.1269, 0.7695], ["O", "2i", 0.1302, 0.3836, 0.2899], ["O", "2i", 0.2197, 0.8082, 0.1532], ["O", "2i", 0.3043, 0.8395, 0.6255], ["O", "2i", 0.3251, 0.1794, 0.9623], ["O", "2i", 0.3316, 0.3372, 0.6557]], "relaxed_in": "r²SCAN", "starting_structure": "a measured one from the Crystallography Open Database"}, "ground_state": {"method": "r²SCAN", "program": "dft", "energy_above_hull_meV_per_atom": 0, "magnetic_order": "antiferromagnetic"}, "notes_on_the_results": {"notes": ["The conductivity isn't settled, since the calculation gives its phonons a mean width of 17.0% of their frequencies, counting none as over 100%, which is too wide for the method, whose limit is 8%. That width may be the method's error, since the crystal has stiff bonds, with phonons up to 3554 cm⁻¹, and where such bonds swing, as in a molecular ion, this method can overstate four-phonon scattering. Without four-phonon scattering, whose calculated rates are unsure once they are so high, the mean width would be 4.6%. The fitted force constants give no imaginary phonon.", "The solution itself came to 1.96 W/(m K), as a mean over directions. That and the figures below may be far off, and count as no values. In our tests, crystals that were too anharmonic mostly came out at 0.4 to 0.9 times their measured conductivities, but CuI at 4 times. The force constants were fitted to the forces in 70 randomly displaced supercells, with Born charges found by perturbation theory with PBEsol+U, on the crystal as relaxed in that, with a U of 7 eV on Cu.", "By direction, the solution came to 2.14 W/(m K) along a, 2.14 along b and 2.16 along c, and its principal values are 0.87, 1.97 and 3.03. The lowest lies 35° from the normal to a and b.", "The heat capacity is 3.13 MJ/(m³ K). In displacements as large as classical thermal motion's, the cubic forces are 25% of the harmonic ones. The strongest bonds set that figure, which says little of a loosely held atom. Over all the modes, most of which carry little heat, the phonons' widths are on average 17.0% of their frequencies, and would be 4.6% without four-phonon scattering. Four-phonon collisions make 32% of the scattering of those that carry the heat.", "Half of the heat is carried by phonons below 50 cm⁻¹, and nine tenths below 163, in a spectrum that reaches 3554 and whose widest gap runs from 1583 to 3242. Half is carried by free paths of over 7.6 nm, in modes that hold 0.62% of the heat capacity. Half is carried by phonons that are faster than 2.4 km/s, and half by those that live longer than 2.7 ps. These medians follow whichever modes still carry the heat, so more scattering can raise them. Those figures are of the mean over directions. In the worst one, half of the heat is carried by modes that hold 0.38% of the heat capacity, and the carriers' velocities have a median component that way of 1.3 km/s, and their lifetimes a median of 2.8 ps. In the best, those are 0.44%, 2.0 km/s and 2.7 ps.", "By frequency, in steps of 50 cm⁻¹ from zero, the shares of the heat are 52, 30, 8, 3, 2 and 2%, with 4% above 300. By branch, counted from the lowest at each wavevector, the first 6 carry 19, 31, 26, 3, 2 and 2%, and the other 48 together 16%.", "These are the 8 modes with the largest shares of the heat on this mesh of 315 wavevectors, each with its number of equivalent wavevectors, its frequency, speed and lifetime, and their joint share: branch 3 at q = (0, 0, 1/5), ×2, 42 cm⁻¹, 5.0 km/s, 6.7 ps, 4.4%; branch 3 at q = (1/9, 0, 0), ×2, 38 cm⁻¹, 4.8 km/s, 7.3 ps, 3.6%; branch 3 at q = (0, 1/7, 0), ×2, 40 cm⁻¹, 5.1 km/s, 4.5 ps, 3.0%; branch 2 at q = (1/9, 0, 0), ×2, 22 cm⁻¹, 3.1 km/s, 15 ps, 3.0%; branch 3 at q = (1/9, 0, −1/5), ×2, 50 cm⁻¹, 5.4 km/s, 3.5 ps, 2.6%; branch 2 at q = (1/9, 0, −1/5), ×2, 31 cm⁻¹, 3.1 km/s, 9.2 ps, 2.3%; branch 2 at q = (1/9, −1/7, 0), ×2, 30 cm⁻¹, 3.0 km/s, 9.4 ps, 2.0%; branch 3 at q = (0, 1/7, −1/5), ×2, 68 cm⁻¹, 5.5 km/s, 2.5 ps, 2.0%. The modes nearest Γ also stand for the longer waves that the mesh misses, so their shares, and those of the lowest frequencies, depend on the mesh. The four-phonon rates are sampled at random, so the lifetime and share of a mode that is scattered mostly that way can be far off.", "It would be 30% higher without four-phonon scattering, the same with one isotope of each element, and the same by relaxation times. Tunnelling between modes gives 50% of it, or 0.97 W/(m K), which is left out of the shares of the heat above. Our own correction for the longest sound waves, which phono3py's mesh samples poorly, gives 9% of the conductivity. In grains of 100 nm, whose walls scatter every phonon, it is 1.84 W/(m K), or 94% as much. That includes 0.97 W/(m K) of tunnelling, which was calculated again with the walls' scattering added to the modes' widths. Of the heat in those grains, tunnelling aside, half is carried below 55 cm⁻¹ and nine tenths below 183, and the lowest three branches carry 73%. Tunnelling isn't calculated again for the mean values without four-phonon scattering and with one isotope of each element, but is held at 0.97 W/(m K).", "By the fitted force constants, the lowest optical mode at Γ is 63 cm⁻¹, with 65% of its kinetic energy on O (31% on O5 and 19% on O3) and 34% on Se; and the lowest mode of the waves that double the cell, at q = (0, 0, 1/2), is 44 cm⁻¹, moving the atoms mostly along a, with 40% of its kinetic energy on Se, 38% on O (15% on O4 and 10% on O2) and 20% on Cu (20% on Cu1). A mode can be low because its atoms are heavy, so these shares needn't show which atom is held most loosely.", "At 600 K its phonons are strongly damped. Heat then also shifts their frequencies, which is left out, and can change the value by a third or more. The widths and the four-phonon share may be too high, and the conductivity too low, since the crystal has stiff bonds, with phonons up to 3554 cm⁻¹, and where such bonds swing, as in a molecular ion, this method can overstate four-phonon scattering. Hydrogen's zero-point motion is large, and its effect on the force constants is left out. In our test, r²SCAN gave LiH 1.5 times its measured conductivity, and NaH 3 times a pressed pellet's.", "A separate calculation of its harmonic spectrum, by frozen waves, found no imaginary mode at its own wavevectors.", "The remaining notes are on the crystal's structure and ground state.", "Without a U, the gap in r²SCAN of a compound with moments on an open d shell can be several times too narrow."]}, "run_times": {"this_property": ["Drawing of randomly displaced supercells: 5 s on 4 vCPUs (Intel Xeon).", "r²SCAN single point, 74 runs (spin-polarised): from 21 s (108 atoms, 6 k-points) to 2.8 min (180 atoms, 9 k-points) on 16 vCPUs, summing to 78 min.", "PBEsol+U single point, 3 runs (36 atoms, spin-polarised): from 9 s (24 k-points) to 45 s (120 k-points) on 16 vCPUs (AMD EPYC), summing to 64 s.", "PBEsol+U search for the lowest filling of the orbitals (36 atoms, 8 k-points, spin-polarised, light settings): 26 s on 4 vCPUs (AMD EPYC).", "PBEsol+U relaxation (36 atoms, 24 k-points, spin-polarised, 13 steps): 30 s on 16 vCPUs (AMD EPYC).", "PBEsol+U single point with band energies, 2 runs (36 atoms, 120 k-points, spin-polarised): 51 s (bands at 52 k-points) and 68 s (bands at 114 k-points) on 16 vCPUs (AMD EPYC).", "PBEsol+U DFPT permittivity and Born charges with their ground state (36 atoms, 60 k-points, further k-points of its own for the field's response, spin-polarised): 2.3 min on 16 vCPUs (AMD EPYC).", "phono3py and FourPhonon, phonon Boltzmann transport with three-phonon scattering and randomly sampled four-phonon processes, after a fit of force constants to given forces (18 atoms, 315 three-phonon q-points): 9.8 min on 16 vCPUs (AMD EPYC).", "Together these used 25 vCPU-hours."]}}